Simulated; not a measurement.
{"step": "CH2C(O)CHC(C)O* → CH2C(O)CHCO* + C*", "face": "Rh(100)", "about": "Part of a network of reactions for the thermal atomic layer deposition of Rh on itself. The slab was cut from the crystal at rev-vdW-DF2's lattice (a = 3.811 Å), and is 7.6 Å thick, with its lowest 60% of atoms held. In rev-vdW-DF2 its surface energy is 14% above that of the lowest face that was tried, (111). In rev-vdW-DF2's tests of this slab with Cl, CO and an adatom, a finer k-mesh than the energies' moved an energy of adsorption by up to 0.01 eV (0.6%), a wider cell (where the site was the same) by 0.007 eV (0.4%), and more held layers by 0.02 eV (1.1%), where the percentages are of those energies' mean size.", "method": "Plane-wave PAW DFT in our DFT code. rev-vdW-DF2 made the structures and vibrations, from starts that learned potentials proposed, and r²SCAN+rVV10, optB88-vdW and RPBE are single points on those structures. optB88-vdW is close kin to rev-vdW-DF2, so their agreement shows little, and RPBE has no dispersion, so it binds large fragments too weakly. A star marks what is adsorbed. Each fragment is alone in its cell on a clean face, where a film that grows is crowded and rough. Energies are electronic, with no zero-point energy unless they say so. The slab is Rh80, with its lowest 48 atoms held, in a cell of 1.16 nm² by 25 Å, with a dipole correction. Its k-mesh is 2×2 shifted for structures and 3×3 for energies, which are extrapolated from a Gaussian smearing of 0.2 eV. Each energy had a search for lower electronic states. rev-vdW-DF2's also tested for a magnet, and the other methods have spin only where it found one. Wavenumbers are with the slab held still, so by the reduced mass the stretch of a bond to one of its atoms is too low, by up to about half where that atom is much the lighter. Reactants and products are each at their lowest found, and apart, from runs that aren't among those timed here. Atoms count as bonded within 1.22 times the sum of their covalent radii plus 0.1 Å, and hollows of different stacking aren't told apart.", "search": "The learned potential PET-MAD began 18 scans and 40 guesses with the bonds half made, and refined the lowest, which it also tried at 24 other places. Another learned potential climbed from 32 copies of the lowest tops. DFT tried 4 of the lowest paths, and a lower one may exist. Moves between sites and conformers are taken to be faster than the step. One calculator jumped between all these structures, which is the likely cause of any warning on its trajectory's energy.", "known_errors": ["Against 15 barriers of small molecules on Ru, Rh, Ir and NiAl, derived from measurements (three are those of functionals that match molecular beams, one of them RPBE), the mean absolute error was 0.41 eV (46% of the mean size) in rev-vdW-DF2, 0.50 (55%) in r²SCAN+rVV10, 0.35 (39%) in optB88-vdW and 0.16 (18%) in RPBE. On average rev-vdW-DF2 put the 7 from the gas 0.56 eV (77%) too low, the 5 splittings on the surface 0.29 eV (31%) too low and the 3 recombinations 0.28 eV (22%) too high. In rev-vdW-DF2, 29 differences between them of over 0.2 eV (0.87 on average) were 58% off, and 86% had the right sign. So rev-vdW-DF2 missed our pass mark (0.2 eV and 25%, with differences under 50% off and 85% right in sign). RPBE met it. Trends between faces are barely tested. No measured case had a halogen, a precursor or a large ligand, or was on Mo or a silicide.", "A random 162 steps were searched again on PET-MAD alone, about three times as hard and from another seed. In rev-vdW-DF2 its top was over 0.1 eV lower (about 14% of a typical barrier) in 24, and that much higher in 11. Only 10 of the lower ones were converged saddles that lead to the products, and those were at most 0.5 eV lower.", "As a test of the program alone, VASP made r²SCAN+rVV10 single points on the same structures for 1099 steps of smaller fragments without spin. Its barriers differed from our DFT code's by a mean 0.004 eV (0.6% of their mean size), and by at most 0.03."], "outcome": "The top is a saddle that was converged on DFT's forces, with a negative curvature along its mode. DFT relaxations from its two sides gave the structures before and after it. Those could stop at 0.05 eV/Å, so either may be a shelf and no true minimum.", "top_above_the_reactants_eV": {"rev-vdW-DF2": 0.89, "r²SCAN+rVV10": 0.89, "optB88-vdW": 0.95, "RPBE": 1.0, "range": "0.11 eV, 12% of their mean size (0.06 eV without RPBE)"}, "reaction_energy_eV": {"rev-vdW-DF2": -1.03, "r²SCAN+rVV10": -1.3, "optB88-vdW": -0.93, "RPBE": -0.67, "range": "0.63 eV, 64% of their mean size (0.37 eV without RPBE)", "signs": "agree"}, "rates": {"about": "By transition-state theory, at kT/h over the highest in free energy of the top and the two sides, with no tunnelling, diffusion or count of equivalent paths. Where two fragments meet, a constant is per site, and is to be multiplied by both coverages. The adsorbate's atoms vibrate harmonically on a rigid slab, with imaginary modes and those under 50 cm⁻¹ raised to that, which understates the entropy of what is loosely bound.", "°C": [200, 300, 400], "forward": {"rev-vdW-DF2_zero_point_change_to_the_top_eV": -0.06, "rev-vdW-DF2_prefactor_over_the_top_at_300_°C_per_s": "1.2e+13", "log10_rate_constant_per_s": {"rev-vdW-DF2": [4.2, 5.8, 6.9], "r²SCAN+rVV10": [4.2, 5.8, 6.9], "optB88-vdW": [3.5, 5.3, 6.5], "RPBE": [3.0, 4.8, 6.1], "range": [1.2, 1.0, 0.8], "range_without_RPBE": [0.7, 0.5, 0.4]}}, "backward": {"rev-vdW-DF2_zero_point_change_to_the_top_eV": -0.03, "rev-vdW-DF2_prefactor_over_the_top_at_300_°C_per_s": "4.7e+13", "log10_rate_constant_per_s": {"rev-vdW-DF2": [-6.5, -2.9, -0.4], "r²SCAN+rVV10": [-9.4, -5.3, -2.4], "optB88-vdW": [-6.1, -2.6, -0.1], "RPBE": [-3.8, -0.7, 1.5], "range": [5.6, 4.6, 3.9], "range_without_RPBE": [3.3, 2.7, 2.3]}}}, "in_rev-vdW-DF2": {"apart": {"CH2C(O)CHC(C)O*": "C to 4 Rh; C to 1 Rh (×3); O to 2 Rh", "CH2C(O)CHCO*": "C to 1 Rh (×3); O to 2 Rh (×2); C to 2 Rh", "C*": "C to 5 Rh"}, "along_the_path": {"before": {"eV_against_the_top_on_the_structures_mesh": -0.85, "parting_C1–C2_Å": 1.5, "bonded": "C to 4 Rh; C to 1 Rh (×3); O to 2 Rh"}, "top": {"eV_against_the_top_on_the_structures_mesh": 0.0, "parting_C1–C2_Å": 1.82, "bonded": "C to 5 Rh; C to 1 Rh (×4); O to 2 Rh"}, "after": {"eV_against_the_top_on_the_structures_mesh": -0.44, "parting_C1–C2_Å": 2.42, "bonded": "C to 5 Rh; C to 1 Rh (×4); O to 2 Rh"}}, "at_the_top": {"bonds_to_the_slab_Å": {"C1–Rh(s)": [1.98, 2.0, 2.02, 2.1, 2.18], "C2–Rh(s)": [2.39], "C4–Rh(s)": [2.12], "C6–Rh(s)": [2.48], "C7–Rh(s)": [2.13], "O10–Rh(s)": [2.07, 2.21]}, "own_bonds_Å": {"C1–C2": 1.82, "C2–O3": 1.2, "C2–C4": 1.49, "C4–C6": 1.45, "C6–C7": 1.43, "C6–O10": 1.35}, "bader_charge_e": -1.03, "bader_charges_e": {"C1": -0.53, "C2": 0.98, "O3": -1.06, "C4": -0.07, "C6": 0.55, "C7": -0.1, "O10": -1.0}, "work_function_eV": {"clean": 5.37, "with_it": 5.2}, "d_band_centre_of_the_bonded_atoms_when_clean_eV": -1.78, "largest_move_of_a_slab_atom_Å": 0.29, "wavenumbers_cm-1": "422i 80 103 144 186 242 318 332 395 432 472 496 520 560 572 632 704 819 870 903 930 979 1158 1239 1332 1415 1716 3011 3030 3097", "structure_Å": "C1 0.00 0.00 0.36; C2 0.15 0.56 2.09; O3 0.60 -0.17 2.94; C4 -0.87 1.64 2.16; H5 -1.67 1.49 2.89; C6 -0.34 2.98 1.98; C7 -1.10 4.17 2.20; H8 -2.06 4.05 2.71; H9 -0.52 5.06 2.48; O10 0.98 3.05 1.70; Rh(s) -0.01 0.09 -1.81; Rh(s) 1.43 1.42 0.27; Rh(s) 1.42 -1.38 0.08; Rh(s) -1.49 1.46 0.14; Rh(s) -1.44 -1.34 0.09; Rh(s) -1.40 4.17 0.09; Rh(s) 1.36 4.22 0.04"}}, "run_times": ["a search for a fragment's poses with the learned potential PET-MAD (90 atoms): 1,307 s on 16 vCPUs (Intel Xeon).", "a search for a step's saddles with the learned potential PET-MAD (90 atoms): 819 s on 16 vCPUs (AMD EPYC).", "rev-vdW-DF2 search for a saddle and its ends in our DFT code, with the learned potential PET-MAD choosing the steps, 2 runs (90 atoms): 749 to 1,931 s each on 16 vCPUs (Intel Xeon).", "rev-vdW-DF2 relaxation of a slab in our DFT code (80 atoms): 67 s on 16 vCPUs (Intel Xeon).", "rev-vdW-DF2 single point on a slab in our DFT code, with a search for lower electronic states, 3 runs (80 to 90 atoms): 36 to 1,428 s each on 16 vCPUs (AMD EPYC, Intel Xeon).", "r²SCAN+rVV10 single point on a slab in our DFT code, with a search for lower electronic states, 2 runs (80 to 90 atoms): 157 to 246 s each on 16 vCPUs (AMD EPYC).", "optB88-vdW single point on a slab in our DFT code, with a search for lower electronic states, 2 runs (80 to 90 atoms): 74 to 129 s each on 16 vCPUs (AMD EPYC, Intel Xeon).", "RPBE single point on a slab in our DFT code, with a search for lower electronic states, 2 runs (80 to 90 atoms): 107 to 153 s each on 16 vCPUs (Intel Xeon).", "searches for saddles and their ends with a learned potential, and not DFT (90 atoms): 17 s on one shared H100.", "rev-vdW-DF2 force constants of an adsorbate by finite differences in our DFT code, 2 runs (90 atoms): 720 to 1,380 s each on 16 vCPUs (AMD EPYC, Intel Xeon)."]}